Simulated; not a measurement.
{"formula": "FrNi2Se3", "space_group": "R-3m", "property": "band gap", "method": {"name": "HSE06, without phonons or spin–orbit coupling, but for the values that name the coupling", "program": "dft", "known_error": "In our tests on eight compounds of Cr, Fe, Co or Ni without moments, HSE06's gap was always wider than the measured one, by 0.5 to 2.3 eV, about as much as it lay above plain r²SCAN's."}, "notes": ["HSE06's band edges were sought on its k-mesh, at points where the ground state's bands lie at or near their edges, and where its own levels pointed to a narrower gap. So a place that symmetry doesn't fix is usually taken from those bands, and is only rough.", "The change that spin–orbit coupling makes to the gap is from HSE06 made self-consistent with it.", "Coordinates of k are in the reciprocal axes of the conventional cell.", "The remaining notes are on the crystal's structure and ground state.", "Rough estimates, from structures that learned potentials relaxed, put some other structures of this formula higher, and DFT didn't calculate them.", "Nearly all the compounds of Fr from which the hull is built are copies of like elements' compounds, so a missing competing phase is likelier than usual."], "values": {"band_gap_eV": 0.98, "gap_type": "indirect", "valence_top_at": "near k = (0.2, 0.4, 1)", "conduction_bottom_at": "zone-boundary point k = (0, 0.5, 1)", "least_direct_gap_eV": 1.06, "least_direct_gap_at": "zone-boundary point k = (0, 0.5, 1)", "band_gap_with_spin_orbit_eV": 0.97, "least_direct_gap_with_spin_orbit_eV": 1.01}, "structure": {"cell": {"a": 6.987, "c": 21.741}, "sites": [["Fr", "6c", 0, 0, 0.1993], ["Ni", "3a", 0, 0, 0], ["Ni", "9e", 0.5, 0, 0], ["Se", "18h", 0.1615, 0.8385, 0.6121]], "relaxed_in": "r²SCAN+rVV10", "starting_structure": "a guess, made by putting other elements into another crystal's structure, with its cell estimated from like compounds, by learned potentials and a fit to DFT's volumes"}, "ground_state": {"method": "r²SCAN+rVV10", "program": "dft", "energy_above_hull_meV_per_atom": 2, "band_gap_eV": 0.5, "band_gap_with_spin_orbit_eV": 0.44, "magnetic_order": "none"}, "notes_on_the_results": {"notes": ["At their nearest, the two edges' k-points lie 0.18 Å⁻¹ apart."]}, "run_times": {"this_property": ["HSE06 single point with band energies, 2 runs (12 atoms): 9 s (16 k-points, bands at 1 k-point) and 37 s (50 k-points, bands at 3 k-points) on 32 vCPUs.", "HSE06 single point (12 atoms, 50 k-points): 20 s on 16 vCPUs (Intel Xeon).", "HSE06+SOC single point with band energies (12 atoms, 16 k-points, bands at 1 k-point): 7.8 min on 32 vCPUs (Intel Xeon).", "Together these used 4.7 vCPU-hours."]}}